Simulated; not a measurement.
{"formula": "ZnV2Te2O10", "space_group": "P-1", "property": "relaxed structure and formation energy", "method": {"name": "r²SCAN", "program": "dft", "known_error": "On oxides and halides in our tests, it missed measured formation enthalpies by 0.07 eV per atom and volumes by 1% on average. Its competing phases and elements may have used any of our builds. Put on one zero, their energies agreed within 0.13 meV per atom in nine of ten, but about one magnetic run in fifty ended in another state."}, "notes": ["A learned potential took the relaxation's first steps, and DFT finished it. No distortion of lower symmetry was looked for, except any that an order of spins or orbitals brings, so the crystal may be unstable against one.", "The values with spin–orbit coupling rest on a further run, with no atom moved. All the others leave it out.", "The hull is built from a list of measured and predicted phases of these elements, in the same method. Most of those were relaxed by a learned potential and then loosely by DFT, which in a few left the potential's cell as it was.", "In our tests the cohesive energies of 22 transition metals missed by 0.4 eV per atom on average, and a compound carries its elements' errors in proportion.", "A label such as O1 counts that element's sites, in the structure's order.", "The formation energy is relative to hcp Zn, bcc V, trigonal Te and O₂ molecules.", "Our list of phases has no other structure of this formula, so none was compared.", "In our tests on thirteen oxides of pentavalent V, the gap in r²SCAN was from 13% narrower than the measured one to 30% wider, and more often wider."], "structure": {"cell": {"a": 4.814, "b": 6.38, "c": 6.542, "alpha": 84.9, "beta": 70.12, "gamma": 72.94}, "sites": [["Zn", "1a", 0, 0, 0], ["V", "2i", 0.3583, 0.8874, 0.3679], ["Te", "2i", 0.2827, 0.4075, 0.2209], ["O", "2i", 0.0471, 0.0265, 0.2917], ["O", "2i", 0.2819, 0.6172, 0.4107], ["O", "2i", 0.2975, 0.6652, 0.9587], ["O", "2i", 0.3493, 0.157, 0.8604], ["O", "2i", 0.4065, 0.1749, 0.4238]], "relaxed_in": "r²SCAN", "before_relaxation": {"source": "a calculated one from the Open Quantum Materials Database", "space_group": "P-1", "cell": {"a": 4.764, "b": 6.323, "c": 6.419, "alpha": 85.1, "beta": 69.02, "gamma": 73.26}, "sites": [["Zn", "1a", 0, 0, 0], ["V", "2i", 0.3478, 0.8811, 0.383], ["Te", "2i", 0.2632, 0.4036, 0.2121], ["O", "2i", 0.0318, 0.0333, 0.2973], ["O", "2i", 0.2574, 0.6131, 0.4208], ["O", "2i", 0.2926, 0.6591, 0.9584], ["O", "2i", 0.3501, 0.1715, 0.8656], ["O", "2i", 0.4044, 0.1736, 0.4219]]}}, "values": {"formation_energy_eV_per_atom": -1.829, "energy_above_hull_meV_per_atom": 0, "cohesive_energy_eV_per_atom": 4.75, "band_gap_eV": 2.17, "gap_is_direct": false, "least_direct_gap_eV": 2.32, "density_g_per_cm3": 5.35, "volume_Å3_per_atom": 12.04, "magnetic_order": "none", "formation_energy_with_spin_orbit_eV_per_atom": -1.821, "band_gap_with_spin_orbit_eV": 2.16, "least_direct_gap_with_spin_orbit_eV": 2.31, "dimensions_of_bonding": 3, "is_polar": false, "nearest_neighbours_Å": {"V–O": 1.64, "Te–O": 1.9, "Zn–O": 2.02}, "neighbours": {"Zn": "6 O (2 at 2.02, 2 at 2.11 and 2 at 2.18 Å) [ZnO₆ octahedron, angles 83 to 97°]", "V": "6 O (5 at 1.64 to 2.00 and 1 at 2.39 Å) [VO₆ octahedron, uneven bonds, angles 74 to 105°]", "Te": "4 O (2 at 1.90, 1 at 2.00 and 1 at 2.27 Å)", "O1": "2 V at 1.71 and 2.39 Å and 1 Zn at 2.02 Å", "O2": "1 V at 1.84 Å and 1 Te at 1.90 Å (V–O–Te 133°)", "O3": "2 Te at 1.90 and 2.27 Å and 1 Zn at 2.18 Å", "O4": "1 V at 1.64 Å and 1 Zn at 2.11 Å (V–O–Zn 132°)", "O5": "2 V at 1.99 and 2.00 Å and 1 Te at 2.00 Å"}, "shortest_distances_of_other_pairs_Å": {"V–V": 3.18, "Zn–V": 3.33}, "lowest_mixture_of_other_formulas": [{"formula": "V2Te2O9", "space_group": "P2_1/c", "share_of_atoms": 0.433, "formation_energy_eV_per_atom": -1.825, "structure_is_from": "the Materials Project"}, {"formula": "Zn2V2O7", "space_group": "C2/c", "share_of_atoms": 0.367, "formation_energy_eV_per_atom": -2.244, "structure_is_from": "the Materials Project"}, {"formula": "TeO2", "space_group": "P4_32_12", "share_of_atoms": 0.2, "formation_energy_eV_per_atom": -1.056, "structure_is_from": "the Materials Project"}], "energy_above_that_mixture_meV_per_atom": -4}, "notes_on_the_results": {"notes": ["Through its 6 O, Zn shares corners with 6 V and 4 Te. Through its 6 O, V shares edges with 2 V, and corners with 3 Zn and 3 Te. Through its 4 O, Te shares an edge with 1 Te, and corners with 2 Zn and 3 V.", "No moments survive from a start with parallel spins.", "The band gap is indirect, from the zone-boundary point k = (0.5, 0, 0) to the zone-boundary point k = (0.5, 0.5, 0). The least direct gap lies at a point near k = (0.26, 0.04, 0.04). Here k is in the reciprocal axes of the conventional cell."]}, "run_times": {"relaxation_and_ground_state": ["The learned potential PET-OMat, first guess at the structure, which DFT may not use (15 atoms): 12 s on 4 vCPUs (AMD EPYC).", "r²SCAN single point, 2 runs (15 atoms): 8 s (60 k-points, spin-polarised) and 9 s (240 k-points) on 16 vCPUs.", "r²SCAN single point (15 atoms, 36 k-points): 8 s on 4 vCPUs (AMD EPYC).", "r²SCAN relaxation (15 atoms, 60 k-points, 10 steps): 14 s on 16 vCPUs (AMD EPYC).", "r²SCAN single point with band energies, 2 runs (15 atoms, 60 k-points): 9 s (bands at 83 k-points) and 12 s (bands at 196 k-points) on 16 vCPUs (AMD EPYC).", "r²SCAN single point with band energies (15 atoms, 60 k-points, bands at 15 k-points): 14 s on 4 vCPUs (AMD EPYC).", "r²SCAN+SOC single point with band energies (15 atoms, 36 k-points, bands at 15 k-points): 6 s on 16 vCPUs (AMD EPYC).", "Together these used 18 vCPU-minutes."]}}